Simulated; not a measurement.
{"material": "amorphous Si₈₂Al₁₈ oxynitride with 68% N", "nominal_atomic_percent": {"Al": 7.42, "N": 39.96, "O": 18.81, "Si": 33.81}, "how_its_cells_were_made": "The learned potential PET-MAD-S 1.6 cooled 6 melts of about 98 atoms (starting temperature 3700 to 4000 K) at 82 to 89 K/ps, with its pressure corrected to DFT's, to 45% of their starting temperature, and then to 300 K in a few ps. VASP, in r²SCAN+rVV10 without spin, then relaxed each glass's atoms and volume at 0 K. Springs kept the hot anions from pairing. So fast a quench leaves more disorder than a real glass has, and the composition may really crystallise or unmix.", "cell": "Number 2 of 6. One cell's values scatter about the glass's.", "atoms_in_the_cell": {"Al": 7, "N": 39, "O": 18, "Si": 33}, "structure": {"method": "A learned potential's quench, last relaxed in r²SCAN+rVV10 by our DFT code.", "cubic_cell_side_angstrom": 10.346, "positions_angstrom": {"Al": [[0.73, 10.19, 8.75], [8.59, 4.11, 1.73], [0.71, 5.21, 0.06], [1.37, 5.09, 3.11], [5.66, 1.66, 9.06], [5.89, 9.01, 10.1], [4.87, 3.9, 5.18]], "N": [[1.62, 6.44, 4.35], [10.15, 6.24, 9.23], [7.3, 6.42, 4.65], [4.55, 7.64, 4.12], [4.99, 5.29, 0.8], [0.63, 10.18, 2.02], [9.65, 8.03, 5.63], [3.92, 2.39, 5.33], [7.66, 1.09, 4.24], [1.96, 1.02, 9.42], [7.05, 8.84, 4.72], [9.74, 7.98, 0.79], [1.55, 8.5, 9.36], [8.21, 10.31, 1.72], [5.6, 7.38, 6.84], [10.26, 5.28, 1.82], [8.07, 10.22, 6.8], [8.68, 4.21, 8.03], [7.13, 0.41, 9.58], [5.62, 4.5, 3.61], [6.56, 7.35, 9.59], [4.16, 9.14, 9.29], [0.69, 3.66, 9.42], [5.3, 0.1, 2.81], [6.91, 2.31, 7.91], [0.52, 10.25, 6.7], [5.95, 5.1, 7.95], [7.7, 5.83, 1.42], [8.68, 2.76, 0.28], [5.68, 8.1, 1.46], [6.65, 1.94, 1.74], [9.65, 1.58, 8.24], [8.36, 3.91, 3.6], [3.95, 5.43, 5.76], [2.09, 1.16, 3.56], [9.55, 9.03, 8.59], [4.28, 1.25, 8.0], [3.62, 6.32, 8.69], [4.6, 1.12, 0.17]], "O": [[6.71, 3.95, 5.76], [1.58, 3.61, 3.99], [9.08, 7.89, 3.01], [0.16, 5.71, 6.56], [1.52, 2.25, 6.24], [9.85, 2.07, 2.93], [2.3, 5.74, 0.51], [4.14, 2.91, 2.14], [9.42, 2.29, 5.63], [3.18, 10.18, 6.05], [1.52, 2.5, 1.24], [3.14, 9.05, 2.32], [1.48, 9.09, 4.38], [3.29, 5.32, 2.98], [5.63, 0.4, 5.88], [8.2, 6.7, 7.43], [1.81, 7.9, 6.56], [3.28, 3.6, 9.77]], "Si": [[10.32, 7.87, 9.53], [1.98, 9.86, 3.07], [7.79, 1.32, 0.62], [3.57, 0.44, 9.32], [1.91, 2.64, 9.98], [9.48, 3.09, 9.13], [2.31, 2.4, 4.76], [9.16, 6.65, 1.67], [7.09, 0.04, 5.44], [6.7, 6.73, 8.05], [9.42, 9.17, 6.93], [4.24, 1.05, 6.36], [4.61, 4.47, 2.3], [1.82, 9.42, 5.92], [7.12, 4.78, 4.28], [6.25, 6.58, 0.77], [0.12, 1.61, 6.66], [8.8, 2.38, 4.15], [9.55, 9.28, 1.84], [0.74, 6.95, 5.7], [9.45, 5.7, 7.82], [4.73, 8.77, 2.69], [0.9, 1.54, 2.38], [4.96, 1.54, 1.73], [5.96, 7.53, 5.15], [3.61, 5.19, 10.06], [3.06, 7.91, 9.12], [7.08, 3.91, 7.44], [4.57, 6.0, 7.23], [8.36, 7.75, 4.54], [3.36, 6.34, 4.39], [6.96, 0.57, 2.78], [7.96, 0.97, 8.11]]}}, "density": {"method": "The volume that VASP's r²SCAN+rVV10 gave after the learned potential's quench.", "known_error": "It was 4% from the measured density (root mean square) in 45 oxide glasses and dense films.", "g_per_cm3": 2.92}, "thermal_conductivity": {"method": "Calculated by the harmonic theory of Allen and Feldman, in r²SCAN+rVV10 without spin, by our plane-wave PAW DFT code. That relaxed the cell's atoms again at its volume, to 0.003 eV/Å, and found its force constants by perturbation theory, at 500 eV and Γ. They were interpolated to 4×4×4 wavevectors, with the long-ranged forces of the Born charges. A mode's diffusivity sums its couplings to the others by the heat flux, and we gave that sum's delta function a Gaussian's standard deviation of 1.8 meV, which is four spacings of the lower half of the modes. The modes have Bose–Einstein statistics, and the structure is frozen at every temperature. Anharmonicity, the long free paths of sound waves, any electrons' heat and a film's interfaces are left out.", "known_error": "It usually reads low, and it failed its check on films. For about 55 bulk oxide glasses at room temperature, it gave a median 0.8 of the measured value, and 0.65 to 1.1 for eight in ten. About a quarter of those were measured as diffusivities, which we multiplied by our own heat capacities. For 19 oxide and nitride films the median was 0.8 too, but that range was 0.5 to 1.6, and it predicted the changes between one laboratory's films no better than assuming none. In–Zn and In–Ga–Zn oxides read 0.45 to 0.75, and no oxide of Hf or Zr could be checked. Other temperatures are nearly unchecked, and the cold values can be much lower still, as Si₃N₄'s was at 100 K.", "cautions": ["Some of these results are doubtful; see the notes after them."], "at_300_k_w_per_m_k": 1.33, "along_x_y_and_z_at_300_k_w_per_m_k": [1.39, 1.3, 1.3], "by_temperature_w_per_m_k": {"100 K": 0.503, "150 K": 0.805, "200 K": 1.03, "250 K": 1.2, "300 K": 1.33, "400 K": 1.5, "500 K": 1.61, "600 K": 1.67}, "notes_on_the_results": {"cautions": ["In this cell, halving or doubling the Gaussian changes the value at 100 K by 15%."]}}, "dielectric_response": {"method": "Perturbation theory in r²SCAN+rVV10 by our DFT code, on a shifted 2×2×2 mesh, with the ions' part from the harmonic modes at Γ. One soft mode can dominate that part in a cell.", "known_error": "These weren't themselves checked against measurements. In 356 oxide cells both constants were a median 2% above those of a method in VASP, whose static constant erred by about 25% against measured oxides. That one was 1.6 to 1.8 times too high for five of nine films with much La or Zr, and only 0.4 to 0.6 of the four highest measured constants, those of Nb₂O₅, SrTa₂O₆, LaLuO₃ and a bismuth borate.", "electronic_dielectric_constant": 3.55, "static_dielectric_constant": 7.34, "mean_born_charges_e": {"Al": 2.73, "N": -2.32, "O": -1.99, "Si": 3.25}}, "run_times": ["r²SCAN+rVV10 relaxation, perturbation theory with a field and Allen–Feldman sums in our DFT code (97 atoms): 326 s on 16 vCPUs (AMD EPYC)."]}